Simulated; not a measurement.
{"formula": "Mn2NiPt9", "space_group": "P4/mmm", "property": "plasma frequency and Fermi velocity", "method": {"name": "r²SCAN", "program": "The DFT code and BoltzTraP2 26.3.1", "known_error": "In our tests on 28 metals, its plasma frequencies missed the measured ones by 13% in the median and were mostly too high, most of all in the magnets Fe and FeSn, at 1.7 and 2.6 times the measured."}, "notes": ["The sums over the Fermi surface are at 300 K, without spin–orbit coupling. The plasma frequency is Drude's, unscreened. All electrons are taken to have one mean free path λ, which isn't calculated. Correlations that make electrons heavier are left out.", "These are the figures of the magnetic order that is given, and can change much with that order.", "The remaining notes are on the crystal's structure and ground state.", "r²SCAN can give a metal moments that are too large, or that the real one lacks, and can choose the wrong order."], "caution": "Some of these results are doubtful; see the notes after them.", "values": {"plasma_frequency_eV": 5.21, "rms_fermi_velocity_1e5_m_per_s": 4.11, "resistivity_times_mean_free_path_1e-16_ohm_m2": 8.9, "lowest_plasma_frequency_eV": 4.7, "highest_plasma_frequency_eV": 5.45, "resistivity_times_mean_free_path_along_best_axis_1e-16_ohm_m2": 7.97, "resistivity_times_mean_free_path_along_worst_axis_1e-16_ohm_m2": 11.6, "spin_polarisation_of_current_percent": 34}, "structure": {"cell": {"a": 3.894, "c": 11.682}, "sites": [["Mn", "2g", 0, 0, 0.3313], ["Ni", "1a", 0, 0, 0], ["Pt", "1c", 0.5, 0.5, 0], ["Pt", "2e", 0, 0.5, 0.5], ["Pt", "2h", 0.5, 0.5, 0.332], ["Pt", "4i", 0, 0.5, 0.1642]], "relaxed_in": "r²SCAN", "starting_structure": "a calculated one from the Alexandria database"}, "ground_state": {"method": "r²SCAN", "program": "dft", "energy_above_hull_meV_per_atom": 10, "magnetic_order": "ferromagnetic"}, "notes_on_the_results": {"notes": ["The plasma frequency is 5.45 eV in the ab plane and 4.70 along c, with a root mean square of 5.21.", "The resistivity times λ is 7.97 × 10⁻¹⁶ Ω m² in the ab plane and 11.6 along c, with a harmonic mean of 8.90.", "The mean plasma frequency is 4.27 eV for the majority spin and 2.99 eV for the minority spin, which add in squares. In these sums the two spins have 0.42 and 0.49 states per eV and atom, with root-mean-square velocities of 4.94 and 3.23 × 10⁵ m/s. With one relaxation time, the current's spin polarisation is 34%, in favour of the majority spin.", "A check of the slopes at some points suggests that the interpolation makes the plasma frequency about 3% too low."]}, "run_times": {"this_property": ["r²SCAN single point with band energies, 74 runs (12 atoms, 800 k-points, spin-polarised): from 33 s (bands at 56 k-points) to 82 s (bands at 320 k-points) on 16 vCPUs, summing to 67 min.", "BoltzTraP2, band interpolation and Boltzmann transport, 5 runs (12 atoms): from 14 s (24 bands, 56 irreducible k-points) to 42 s (24 bands, 1,836 irreducible k-points) on 4 vCPUs (Intel Xeon), summing to 1.9 min.", "BoltzTraP2, band interpolation and Boltzmann transport, 2 runs (12 atoms, 24 bands): 2.7 min (5,066 irreducible k-points) and 16 min (13,311 irreducible k-points) on 32 vCPUs.", "Together these used 28 vCPU-hours."]}}